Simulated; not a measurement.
{"formula": "TaNiRh2", "space_group": "P4/mmm", "property": "electric field gradients and quadrupole couplings", "method": {"name": "r²SCAN", "program": "our DFT code", "known_error": "In our tests on 74 crystals, none a known magnet or with a U, 83 quadrupole couplings lay typically 10% from the measured ones, but small ones can be far off, and in four salts with nearly degenerate d orbitals Fe's Mössbauer splittings were mostly 1.6 to 3 times too large."}, "notes": ["The gradients are for atoms at rest. Vzz is the tensor's principal value of largest size. A coupling is the size of eQVzz/h, for the isotope's tabulated quadrupole moment Q (Stone, IAEA, INDC(NDS)-0833, 2021).", "Spin–orbit coupling is left out, which can move the gradients at and beside Ta. In our tests it moved some heavy elements' by next to nothing, and Bi's in Bi₂Se₃ by over half.", "The gradient at Ni is less sure than the known error says. In our repeats of gradients over 0.3 × 10²¹ V/m² that passed our other checks, our DFT code's and VASP's sizes differed by over a quarter at 17 of 48 sites of Ni and 12 of 44 of Ir, against 4% of all others.", "The gradients are those of the magnetic state, whose order, uneven filling of the orbitals or slight distortion can give a site a gradient or an asymmetry that the structure's symmetry forbids. Where it makes a site's atoms differ, the largest is given. An NQR line leaves out the hyperfine field of that order, which would split it.", "The remaining notes are on the crystal's structure and ground state.", "r²SCAN can give a metal moments that are too large, or that the real one lacks, and can choose the wrong order."], "caution": "Some of these results are doubtful; see the notes after them.", "values": {"sites": {"Ta": {"Vzz_1e21_V_per_m2": -2.43, "asymmetry": 0.0, "isotope": "181Ta", "quadrupole_coupling_size_MHz": 186, "highest_NQR_line_MHz": 40.0}, "Ni": {"Vzz_1e21_V_per_m2": -1.29, "asymmetry": 0.0, "Vzz_axis": "along c", "isotope": "61Ni", "quadrupole_coupling_size_MHz": 5.05, "highest_NQR_line_MHz": 2.53}, "Rh": {"Vzz_1e21_V_per_m2": -5.33, "asymmetry": 0.99}}}, "structure": {"cell": {"a": 3.861, "c": 3.682}, "sites": [["Ta", "1a", 0, 0, 0], ["Ni", "1c", 0.5, 0.5, 0], ["Rh", "2e", 0, 0.5, 0.5]], "relaxed_in": "r²SCAN", "starting_structure": "a calculated one from the Alexandria database"}, "ground_state": {"method": "r²SCAN", "program": "our DFT code", "energy_above_hull_meV_per_atom": 0, "magnetic_order": "ferromagnetic"}, "notes_on_the_results": {"notes": ["By Löwdin's projections, Ni's d orbitals hold 8.76 electrons, and dxy + dx²−y² − (dxz + dyz)/2 − dz² is 0.00, with z along the axis of Vzz. These counts move charge from anions to cations, so they compare only between sites with like neighbours, and to about 0.03 electron. A positive imbalance makes Vzz more positive, but uneven p orbitals, which aren't counted, often outweigh it.", "At Ta and Rh, a coarser mesh of k-points may change the gradient by up to a quarter, or by 0.04 × 10²¹ V/m² where it is small.", "Where the asymmetry is near 1, Vzz's sign and axis say little."]}, "run_times": {"this_property": ["Our DFT code, r²SCAN single point with electric field gradients, 2 runs (4 atoms, spin-polarised): 25 s (6,750 k-points) and 86 s (18,000 k-points) on 16 vCPUs (AMD EPYC).", "Our DFT code, r²SCAN single point (4 atoms, 4,050 k-points, spin-polarised): 71 s on 4 vCPUs (AMD EPYC).", "Together these used 34 vCPU-minutes."]}}